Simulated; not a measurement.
{"formula": "CdSb", "space_group": "Pbca", "property": "Bader charges", "method": {"name": "r²SCAN+rVV10, with Bader's analysis of the density", "program": "our DFT code", "known_error": "In our tests on over 100 crystals, our DFT code's and VASP's mean charges of an element differed by 0.01 e in the median, and by about 0.3 e at most, in perchlorates, where our DFT code's match a calculation with all the electrons."}, "notes": ["A Bader charge is not an oxidation state: in a salt it's usually smaller, and in an alloy it also counts how the atoms share the space.", "Our own script averages the atoms' charges, and gives any maximum of the density on a bond between two like atoms of a non-metal or metalloid to those atoms.", "The values leave out spin–orbit coupling."], "caution": "The crystal's structure or ground state is in some doubt; see the notes after the results.", "structure": {"cell": {"a": 6.496, "b": 8.281, "c": 8.575}, "sites": [["Cd", "8c", 0.0454, 0.1203, 0.1331], ["Sb", "8c", 0.1395, 0.5741, 0.8965]], "relaxed_in": "r²SCAN+rVV10", "starting_structure": "a measured one from the Crystallography Open Database"}, "values": {"mean_charges_e": {"Cd": 0.35, "Sb": -0.35}, "mean_basin_volumes_Å3": {"Cd": 23.9, "Sb": 33.7}}, "ground_state": {"method": "r²SCAN+rVV10", "program": "our DFT code", "energy_above_hull_meV_per_atom": 0, "magnetic_order": "none"}, "notes_on_the_results": {"notes": ["The remaining notes are on the crystal's structure and ground state.", "In r²SCAN+rVV10, a gap as narrow as this crystal's is often half the real one, or less."]}, "run_times": {"this_property": ["Our DFT code, r²SCAN+rVV10 single point with Bader charges (16 atoms, 96 k-points): 18 s on 16 vCPUs (AMD EPYC)."]}}